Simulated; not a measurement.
{"formula": "MnTaS4", "space_group": "P2/m", "property": "relaxed structure and formation energy", "method": {"name": "r²SCAN+rVV10", "program": "dft", "known_error": "On layered crystals in our tests, it missed measured formation enthalpies by 0.08 eV per atom and volumes by 1.9% on average. Its competing phases and elements may have used any of our builds. Put on one zero, their energies agreed within 0.13 meV per atom in nine of ten, but about one magnetic run in fifty ended in another state."}, "notes": ["A learned potential took the relaxation's first steps, and DFT finished it. No distortion of lower symmetry was looked for, except any that an order of spins or orbitals brings, so the crystal may be unstable against one.", "The values with spin–orbit coupling rest on a further run, with no atom moved and the spins started along c. All the others leave it out.", "The hull is built from a list of measured and predicted phases of these elements, in the same method. Most of those were relaxed by a learned potential and then loosely by DFT, which in a few left the potential's cell as it was.", "In our tests the cohesive energies of 22 transition metals missed by 0.4 eV per atom on average, and a compound carries its elements' errors in proportion.", "The states at the Fermi level are averaged over about 0.1 eV.", "A label such as S1 counts that element's sites, in the structure's order.", "The formation energy is relative to antiferromagnetic δ-Mn (lower in r²SCAN+rVV10 than its usual form), bcc Ta and orthorhombic S₈.", "Without a U, r²SCAN+rVV10 can turn an insulating sulfide or selenide with moments into a metal, as r²SCAN did GaV₄S₈ in our tests, though most such metals had no gap in HSE06 either.", "r²SCAN+rVV10 can give a metal moments that are too large, or that the real one lacks, and can choose the wrong order."], "structure": {"cell": {"a": 5.943, "b": 3.448, "c": 5.755, "beta": 90}, "sites": [["Mn", "1a", 0, 0, 0], ["Ta", "1e", 0.5, 0.5, 0], ["S", "2m", 0.3263, 0, 0.752], ["S", "2n", 0.1675, 0.5, 0.2396]], "relaxed_in": "r²SCAN+rVV10", "before_relaxation": {"source": "a calculated one from the Alexandria database", "space_group": "P2/m", "cell": {"a": 5.71, "b": 3.359, "c": 6.59, "beta": 90.47}, "sites": [["Mn", "1a", 0, 0, 0], ["Ta", "1e", 0.5, 0.5, 0], ["S", "2m", 0.32, 0, 0.774], ["S", "2n", 0.1517, 0.5, 0.2137]]}}, "values": {"formation_energy_eV_per_atom": -0.984, "energy_above_hull_meV_per_atom": 27, "cohesive_energy_eV_per_atom": 5.0, "band_gap_eV": 0.0, "states_at_fermi_level_per_eV_per_atom": 0.29, "unenhanced_sommerfeld_coefficient_mJ_per_K2_per_mol_of_atoms": 0.68, "density_g_per_cm3": 5.13, "volume_Å3_per_atom": 19.66, "magnetic_order": "ferromagnetic", "kind_of_order_is_decided_in_this_method": true, "net_moment_μB_per_formula_unit": 3.88, "formation_energy_with_spin_orbit_eV_per_atom": -0.982, "band_gap_with_spin_orbit_eV": 0.0, "states_at_fermi_level_with_spin_orbit_per_eV_per_atom": 0.29, "dimensions_of_bonding": 2, "is_polar": false, "nearest_neighbours_Å": {"Mn–S": 2.41, "Ta–S": 2.41}, "neighbours": {"Mn": "6 S (2 at 2.41 and 4 at 2.42 Å) [MnS₆ octahedron]", "Ta": "6 S (2 at 2.41 and 4 at 2.46 Å) [TaS₆ octahedron]", "S1": "1 Mn at 2.41 Å and 2 Ta at 2.46 Å", "S2": "1 Ta at 2.41 Å and 2 Mn at 2.42 Å"}, "shortest_distances_of_other_pairs_Å": {"Mn–Ta": 3.44, "Mn–Mn": 3.45, "Ta–Ta": 3.45}, "lowest_mixture_of_other_formulas": [{"formula": "MnS2", "space_group": "P-3m1", "share_of_atoms": 0.417, "formation_energy_eV_per_atom": -0.8, "structure_is_by_analogy": true}, {"formula": "MnTa4S8", "space_group": "P6_3/mmc", "share_of_atoms": 0.361, "formation_energy_eV_per_atom": -1.285, "structure_is_from": "the Materials Project"}, {"formula": "TaS3", "space_group": "P2_1/m", "share_of_atoms": 0.222, "formation_energy_eV_per_atom": -0.964, "structure_is_from": "the Materials Project"}], "energy_above_that_mixture_meV_per_atom": 27}, "notes_on_the_results": {"notes": ["Through its 6 S, Mn shares edges with 2 Mn and 4 Ta. Through its 6 S, Ta shares edges with 4 Mn and 2 Ta.", "The strongest bonds, judged by their lengths, form layers, and the shortest contact between those is S–S at 3.54 Å.", "Another structure of this formula, one built by analogy with a form of TaOsTe₄, in space group Pmn2_1, lies 5 meV per atom above the crystal, which counts as a tie, and its volume is about 2% smaller.", "Its electrons could fill whole bands, but these overlap the next by at least 0.71 eV."]}, "run_times": {"relaxation_and_ground_state": ["The learned potential PET-OMat, first guess at the structure, which DFT may not use (6 atoms): 11 s on 4 vCPUs (AMD EPYC).", "r²SCAN+rVV10 single point (6 atoms, 72 k-points, spin-polarised): 8 s on 4 vCPUs (AMD EPYC).", "r²SCAN+rVV10 single point, 18 runs (spin-polarised, light settings): from 6 s (6 atoms, 392 k-points) to 31 s (24 atoms, 96 k-points) on 16 vCPUs (AMD EPYC), summing to 3.4 min.", "r²SCAN+rVV10 relaxation, 6 runs (spin-polarised): from 15 s (6 atoms, 320 k-points, 10 steps) to 29 s (12 atoms, 160 k-points, 10 steps) on 16 vCPUs (AMD EPYC), summing to 2.4 min.", "r²SCAN+rVV10 single point with band energies, 4 runs (6 atoms, 720 k-points, spin-polarised): from 13 s (bands at 15 k-points) to 20 s (bands at 486 k-points) on 16 vCPUs (AMD EPYC), summing to 61 s.", "r²SCAN+rVV10 single point with density of states (6 atoms, 180 k-points, 1,440-point k-mesh for the density of states, spin-polarised): 11 s on 16 vCPUs (AMD EPYC).", "r²SCAN+rVV10+SOC single point with density of states (6 atoms, 180 k-points, 1,440-point k-mesh for the density of states): 24 s on 16 vCPUs (AMD EPYC).", "Together these used 2.0 vCPU-hours."]}}